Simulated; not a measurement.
{"formula": "Hf5AuSb3", "space_group": "P6_3/mcm", "property": "optical response and colour of a metal", "method": {"name": "r²SCAN", "program": "dft", "known_error": "In our tests on 21 metals, its reflectance near 633 nm missed the measured one by 4 percentage points in the median, but by 19 to 28 in copper, TiN and AuAl₂, and in an earlier test by 38 in VN."}, "notes": ["The spectrum is that of independent particles, without local fields or spin–orbit coupling. The free electrons' damping isn't calculated, but taken as 0.1 eV. The transitions between bands are smeared by 0.1 eV, and their lifetimes, which would smooth peaks and dips, are left out.", "A reflectance is a flat surface's at normal incidence, and the colour is that of its mirror reflection in daylight. They and ε are means over polarisations. The film is free-standing and has that mean ε, and the sunlight is AM1.5G. The sphere is far smaller than the wavelength, and a value for a range is a mean over photon energy.", "The lowest plasmon is taken as the first energy at which ε₁ rises through zero with an ε₂ under 2, or under 5 if that zero is sharp. The strongest peak of energy loss can lie far higher. Over 8 eV ε₁ often grazes zero, so the plasmon can be many eV wide, and another zero could have counted. Its energy hasn't been tested against measurement."], "structure": {"cell": {"a": 8.646, "c": 5.798}, "sites": [["Hf", "4d", "1/3", "2/3", 0], ["Hf", "6g", 0.277, 0, 0.25], ["Au", "2b", 0, 0, 0], ["Sb", "6g", 0.6167, 0, 0.25]], "relaxed_in": "r²SCAN", "starting_structure": "a guess, made by putting other elements into another crystal's structure, and relaxing or resizing it with learned potentials"}, "values": {"unscreened_plasma_energy_of_free_electrons_eV": 3.03, "least_unscreened_plasma_energy_over_polarisations_eV": 2.43, "polarisation_of_plasmon_and_onset": "along c", "lowest_plasmon_eV": 17.65, "interband_onset_eV": null, "reflectance_percent": {"450 nm": 46, "550 nm": 52, "633 nm": 54, "650 nm": 54}, "permittivity_at_633_nm": {"ε1": 0.93, "ε2": 21}, "interband_ε2": {"0.5 eV": 69, "0.75 eV": 54, "1 eV": 37, "1.25 eV": 31, "1.5 eV": 25, "2 eV": 21, "3 eV": 12, "5 eV": 12}, "colour_CIELAB": {"L*": 77, "a*": -1, "b*": 6, "C*": 6}, "sunlight_absorbed_by_an_opaque_piece_percent": 44, "daylight_through_a_10_nm_film_percent": 24, "width_of_hyperbolic_range_eV": 0.0, "absorption_of_a_small_sphere_in_water_um2_per_um3": {"400 to 700 nm": 15, "700 to 1350 nm": 4.9}, "mean_interband_ε2_from_800_to_2500_nm": 41}, "ground_state": {"method": "r²SCAN", "program": "dft", "energy_above_hull_meV_per_atom": 0, "magnetic_order": "none"}, "notes_on_the_results": {"notes": ["The free electrons' plasma energy is 3.03 eV (2.4 across c and 4.0 along c). The plasmon is given for light polarised along c, where the crystal conducts best. That polarisation's ε₁ first rises through zero at 2.03 eV, but with an ε₂ of 17 that is too damped to count as a plasmon. The lowest zero that is sharp, or has little loss, is the plasmon at 17.65 eV.", "For light polarised along c, the ε₂ of the transitions between bands is already over 1 at 0.3 eV, the lowest energy that is looked at, so no onset is given. A clear window, in which it stays under 1 just above the plasmon, is looked for only where the plasmon lies under 5 eV.", "At 633 nm, by axis, ε is 1.9 + 23i across c and −1.0 + 17i along c. Depending on the polarisation, it reflects 55% across c and 52% along c, a contrast of 2 points by the unrounded values.", "The absorption of a small sphere of it in water has no strong, clear peak between 0.5 and 5 eV, but rises to 40 μm² per μm³ by 5 eV. The sphere's plasmon needs ε₁ near −3.5 and a small ε₂.", "From 0.3 eV, the lowest energy that is looked at, to 1.15 eV, ε₁ is negative for one polarisation and positive for another, and that is the widest of several such stretches. But to count as hyperbolic it has to be larger in size than ε₂ in both, and no such range is 0.05 eV wide. Within that stretch it comes nearest at 0.36 eV, where ε is 12 + 93i across c and −76 + 114i along c."]}, "run_times": {"this_property": ["r²SCAN single point with independent-particle optics (18 atoms, 200 k-points, 353 bands, k·p interpolation between the k-points): 6.2 min on 4 vCPUs (Intel Xeon)."]}}